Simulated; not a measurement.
{"formula": "SrCa2Zn4", "space_group": "Immm", "property": "optical response and colour of a metal", "method": {"name": "r²SCAN", "program": "dft", "known_error": "In our tests on 21 metals, its reflectance near 633 nm missed the measured one by 4 percentage points in the median, but by 19 to 28 in copper, TiN and AuAl₂, and in an earlier test by 38 in VN."}, "notes": ["The spectrum is that of independent particles, without local fields or spin–orbit coupling. The free electrons' damping isn't calculated, but taken as 0.1 eV. The transitions between bands are smeared by 0.1 eV, and their lifetimes, which would smooth peaks and dips, are left out.", "A reflectance is a flat surface's at normal incidence, and the colour is that of its mirror reflection in daylight. They and ε are means over polarisations. The film is free-standing and has that mean ε, and the sunlight is AM1.5G. The sphere is far smaller than the wavelength, and a value for a range is a mean over photon energy.", "The lowest plasmon is taken as the first energy at which ε₁ rises through zero with an ε₂ under 2, or under 5 if that zero is sharp. The strongest peak of energy loss can lie far higher. Over 8 eV ε₁ often grazes zero, so the plasmon can be many eV wide, and another zero could have counted. Its energy hasn't been tested against measurement."], "values": {"unscreened_plasma_energy_of_free_electrons_eV": 4.71, "least_unscreened_plasma_energy_over_polarisations_eV": 4.21, "polarisation_of_plasmon_and_onset": "along b", "lowest_plasmon_eV": 10.37, "interband_onset_eV": null, "reflectance_percent": {"450 nm": 68, "550 nm": 70, "633 nm": 76, "650 nm": 75}, "permittivity_at_633_nm": {"ε1": -14, "ε2": 8.7}, "interband_ε2": {"0.5 eV": 70, "0.75 eV": 32, "1 eV": 22, "1.25 eV": 19, "1.5 eV": 17, "2 eV": 7.6, "3 eV": 2.8, "5 eV": 3.5}, "plasmonic_quality_−ε1/ε2_at_633_nm": 1.6, "colour_CIELAB": {"L*": 88, "a*": 3, "b*": 3, "C*": 4}, "sunlight_absorbed_by_an_opaque_piece_percent": 27, "daylight_through_a_10_nm_film_percent": 45, "width_of_hyperbolic_range_eV": 0.0, "absorption_of_a_small_sphere_in_water_um2_per_um3": {"400 to 700 nm": 40, "700 to 1350 nm": 5.1}, "mean_interband_ε2_from_800_to_2500_nm": 28}, "structure": {"cell": {"a": 4.232, "b": 4.474, "c": 19.035}, "sites": [["Sr", "2a", 0, 0, 0], ["Ca", "4j", 0.5, 0, 0.3124], ["Zn", "4i", 0, 0, 0.432], ["Zn", "4j", 0.5, 0, 0.1378]], "relaxed_in": "r²SCAN", "starting_structure": "a calculated one from the Alexandria database"}, "ground_state": {"method": "r²SCAN", "program": "dft", "energy_above_hull_meV_per_atom": 28, "magnetic_order": "none"}, "notes_on_the_results": {"notes": ["The free electrons' plasma energy is 4.71 eV (4.6 along a, 5.3 along b and 4.2 along c). The plasmon is given for light polarised along b, where the crystal conducts best. That polarisation's ε₁ first rises through zero at 3.47 eV, but with an ε₂ of 3.7 that is too damped to count as a plasmon. With such a loss a zero counts only if its width is under a fifth of its energy, and this one's width is 2.90 eV. The lowest zero that is sharp, or has little loss, is the plasmon at 10.37 eV.", "Up to 8 eV, the mean ε₂ of the transitions between bands has a local peak of 4.0 at 5.5 eV. For light polarised along b, the ε₂ of the transitions between bands is already over 1 at 0.3 eV, the lowest energy that is looked at, so no onset is given. A clear window, in which it stays under 1 just above the plasmon, is looked for only where the plasmon lies under 5 eV.", "At 633 nm, by axis, ε is −8.1 + 7.8i along a, −16 + 6.5i along b and −17 + 12i along c. Depending on the polarisation, it reflects 66% along a, 83% along b and 78% along c, a contrast of 17 points.", "Between 0.5 and 5 eV, a small sphere of it in water absorbs with its most prominent peak at 3.44 eV, where its cross-section for each volume is 128 μm² per μm³ and ε is −3.4 + 1.5i for the polarisation that absorbs most. The sphere's plasmon needs ε₁ near −3.5 and a small ε₂.", "From 4.20 eV to 5.53 eV, ε₁ is negative for one polarisation and positive for another, and that is the widest of several such stretches. But to count as hyperbolic it has to be larger in size than ε₂ in both, and no such range is 0.05 eV wide. Within that stretch it comes nearest at 5.24 eV, where ε is 0.65 + 3.5i along a, −0.69 + 3.3i along b and −0.75 + 3.8i along c."]}, "run_times": {"this_property": ["r²SCAN single point with independent-particle optics (7 atoms, 392 k-points, 66 empty bands, k·p interpolation between the k-points): 25 min on 4 vCPUs (AMD EPYC)."]}}